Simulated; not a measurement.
{"formula": "C13H9N5O5Zn", "space_group": "C2/c", "property": "band gap under pressure", "method": {"name": "r²SCAN+rVV10, from cells of slightly less and more volume with the shape and atoms relaxed, at 0 K", "program": "dft", "known_error": "In our tests of r²SCAN on nine mostly stiff crystals without moments, the gap's dE/d ln V was on average 1.0 eV from the measured one and its dE/dP 7 meV per GPa, though a soft crystal's error per GPa can be many times that."}, "notes": ["The remaining notes are on the crystal's structure and ground state.", "The gap in r²SCAN+rVV10 is typically 20 to 30% too narrow, by our tests."], "structure": {"cell": {"a": 12.258, "b": 13.671, "c": 7.482, "beta": 94.46}, "sites": [["Zn", "4a", 0, 0, 0], ["C", "4e", 0, 0.1753, 0.25], ["C", "4e", 0, 0.2854, 0.25], ["C", "4e", 0, 0.4886, 0.25], ["C", "8f", 0.0812, 0.3355, 0.1676], ["C", "8f", 0.0838, 0.4372, 0.1765], ["C", "8f", 0.178, 0.4104, 0.5867], ["C", "8f", 0.2204, 0.1079, 0.466], ["C", "8f", 0.2289, 0.0483, 0.9234], ["O", "4e", 0, 0.9113, 0.25], ["O", "8f", 0.0398, 0.134, 0.1199], ["O", "8f", 0.0881, 0.227, 0.7497], ["N", "4e", 0, 0.817, 0.25], ["N", "8f", 0.1632, 0.0215, 0.4715], ["N", "8f", 0.1726, 0.4896, 0.113], ["H", "4e", 0, 0.5677, 0.25], ["H", "8f", 0.1109, 0.3618, 0.6058], ["H", "8f", 0.1416, 0.2941, 0.1015], ["H", "8f", 0.1849, 0.1761, 0.5038], ["H", "8f", 0.2059, 0.1239, 0.9042]], "relaxed_in": "r²SCAN+rVV10", "starting_structure": "a measured one from the Crystallography Open Database"}, "values": {"gap_slope_with_pressure_meV_per_GPa": -78.8, "gap_slope_with_log_volume_eV": 1.84, "least_direct_gap_slope_with_log_volume_eV": 1.33, "hydrostatic_bulk_modulus_GPa": 23.3}, "ground_state": {"method": "r²SCAN+rVV10", "program": "dft", "energy_above_hull_meV_per_atom": 321, "band_gap_eV": 3.35, "magnetic_order": "none"}, "notes_on_the_results": {"notes": ["With 2% less and more volume (steps of 0.02 in ln V), and the shape and atoms relaxed, the pressure changes by +0.50 and −0.43 GPa, which is a bulk modulus of 23.3 GPa. Each 1% of volume changes a by 0.29%, b by 0.15% and c by 0.49%, and the angles too.", "The r²SCAN+rVV10 gap changes by −37 meV when squeezed and by +36 meV when stretched, so dE/d ln V is 1.84 eV and dE/dP is −78.8 meV per GPa.", "The least direct gap changes by −28 meV when squeezed and by +25 meV when stretched, so its dE/d ln V is 1.33 eV and its dE/dP is −57.3 meV per GPa."]}, "run_times": {"this_property": ["r²SCAN+rVV10 relaxation in a fixed cell, 9 runs (66 atoms, 64 k-points): from 37 s (5 steps) to 2.4 min (9 steps) on 16 vCPUs, summing to 14 min.", "r²SCAN+rVV10 single point with band energies, 3 runs (66 atoms, 16 k-points): from 32 s (bands at 38 k-points) to 92 s (bands at 43 k-points) on 16 vCPUs (Intel Xeon), summing to 2.8 min.", "Together these used 4.5 vCPU-hours."]}}